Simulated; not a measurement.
{"formula": "KYP2O7", "space_group": "P2_1/c", "property": "elastic stiffness", "method": {"name": "r²SCAN, from the stresses under strains of about 1% with the atoms relaxed, at 0 K", "program": "dft", "known_error": "In our tests of r²SCAN on semiconductors and insulators without moments, the bulk modulus was typically 6% from the measured one (167 crystals), and the shear modulus 4%, mostly too high (57)."}, "notes": ["The constants are the independent ones, in Voigt's notation, with x along a and y in the plane of a and b.", "The first three moduli are a polycrystal's, as Hill's means of Reuss's and Voigt's bounds, and they give the sound speeds and the Debye temperature. The hydrostatic bulk modulus is a single crystal's, in the limit of zero pressure. The minimum conductivity is Cahill's estimate of what vibrations alone would carry in the same solid fully disordered, at high temperature, and isn't the crystal's.", "An elastically stable crystal can still have unstable vibrations.", "The remaining notes are on the crystal's structure and ground state.", "The gap in r²SCAN is typically 20 to 30% too narrow, by our tests."], "caution": "Some of these results are doubtful; see the notes after them.", "values": {"bulk_modulus_GPa": 34.5, "shear_modulus_GPa": 23.0, "young_modulus_GPa": 56.4, "poisson_ratio": 0.23, "elastically_stable": true, "elastic_constants_GPa": {"C11": 46.1, "C12": 21.8, "C13": 15.6, "C22": 88.9, "C23": 11.2, "C33": 91.7, "C44": 13.5, "C55": 14.4, "C66": 51.6, "C15": 7.1, "C25": 4.4, "C35": -11.0, "C46": -3.9}, "density_g_per_cm3": 2.92, "hydrostatic_bulk_modulus_GPa": 33.1, "bulk_modulus_bounds_GPa": [33.1, 36.0], "shear_modulus_bounds_GPa": [18.1, 27.8], "universal_anisotropy_index": 2.7, "bulk_over_shear_modulus": 1.5, "young_moduli_along_x_y_z_GPa": [34.3, 78.2, 72.6], "linear_compressibilities_along_x_y_z_per_TPa": [17.3, 6.46, 6.51], "longitudinal_sound_speed_km_per_s": 4.72, "transverse_sound_speed_km_per_s": 2.8, "mean_sound_speed_km_per_s": 3.11, "debye_temperature_K": 370, "minimum_lattice_thermal_conductivity_W_per_m_K": 0.92}, "structure": {"cell": {"a": 7.596, "b": 10.992, "c": 8.632, "beta": 107.6}, "sites": [["K", "4e", 0.1715, 0.1799, 0.0739], ["Y", "4e", 0.231, 0.5933, 0.2502], ["P", "4e", 0.1278, 0.6052, 0.8088], ["P", "4e", 0.4448, 0.6455, 0.6937], ["O", "4e", 0.0128, 0.5042, 0.7052], ["O", "4e", 0.0676, 0.7302, 0.7348], ["O", "4e", 0.128, 0.5982, 0.983], ["O", "4e", 0.334, 0.6152, 0.5205], ["O", "4e", 0.3376, 0.582, 0.8093], ["O", "4e", 0.365, 0.0876, 0.7553], ["O", "4e", 0.4584, 0.7196, 0.2341]], "relaxed_in": "r²SCAN", "starting_structure": "a calculated one from the Materials Project"}, "ground_state": {"method": "r²SCAN", "program": "dft", "energy_above_hull_meV_per_atom": 10, "magnetic_order": "none"}, "notes_on_the_results": {"notes": ["The crystal is so anisotropic that its polycrystal's shear modulus, and what follows from that, is only a rough guide."]}, "run_times": {"this_property": ["r²SCAN relaxation in a fixed cell for the elastic constants, 9 runs (44 atoms, 36 k-points): from 31 s (4 steps) to 89 s (7 steps) on 16 vCPUs, summing to 8.0 min."]}}